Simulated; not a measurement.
{"formula": "YMnPdSi2", "space_group": "I-4m2", "property": "orbital make-up of the electronic states", "method": {"name": "r²SCAN, with Löwdin's projections of the states", "program": "our DFT code", "known_error": "In our tests on 61 crystals, our DFT code and VASP agreed within 0.05 eV on a centre and 1 point on a share nine times in ten, but another choice of orbitals often changes a share by 10 to 60% of itself, and typically moves a centre by 0.1 eV, or by 0.3 for an early metal's d and 0.7 for a metal's p."}, "notes": ["Our DFT code projects the states on free atoms' orbitals, made orthogonal by Löwdin's method, and our own script averages over energy, so counts and shares are approximate.", "A shell's centre is the mean energy of the middle 80% of its filled states, over all its element's atoms, and its marks are the means around their 10% and 90% points. Its count includes its share of the bonds, so a formally empty shell has one too.", "Energies are from the Fermi level, and states are counted down to −12 eV, or −17 for Y 4d and Si 3p. A shell may have gaps between its marks, so its centre is a mean and needn't be a level. Weight in a distant band can pull a mark far out, and the centre too.", "Densities of states are of both spins, and are converged to about 5%, except beside narrow peaks and in dips. Those at the Fermi level are averaged over about 0.1 eV, so beside a steep edge they take in its tail.", "The rest of the states lies in shells that aren't named, such as most elements' outer s, or in no orbital, as between the atoms. Most metals' empty p shells aren't projected on, so their neighbours' counts and shares take in part of that weight.", "The d shell of Y is wide enough to take in part of the neighbours' states, so its weight in the filled states and at the Fermi level can be too high.", "The remaining notes are on the crystal's structure and ground state.", "r²SCAN can give a metal moments that are too large, or that the real one lacks, and can choose the wrong order."], "caution": "The crystal's structure or ground state is in some doubt; see the notes after the results.", "values": {"filled_shells": {"Y 4d": {"electrons_per_atom": 2.2, "centre_eV": -2.83, "lower_mark_eV": -7.9, "upper_mark_eV": -0.6}, "Mn 3d": {"electrons_per_atom": 5.6, "centre_eV": -3.11, "lower_mark_eV": -4.9, "upper_mark_eV": -1.1}, "Pd 4d": {"electrons_per_atom": 9.3, "centre_eV": -4.16, "lower_mark_eV": -5.7, "upper_mark_eV": -2.2}, "Si 3p": {"electrons_per_atom": 3.2, "centre_eV": -3.59, "lower_mark_eV": -6.5, "upper_mark_eV": -1.0}}, "states_at_the_fermi_level_per_eV_per_atom": 0.31, "mean_states_per_eV_per_atom_in_ranges_from_the_fermi_level": {"−1.5 to 0 eV": 0.46, "−0.3 to 0 eV": 0.31, "0 to 0.3 eV": 0.35, "0 to 1.5 eV": 0.53}, "shares_at_the_fermi_level_percent": {"Mn 3d": 30, "Si 3p": 27, "Y 4d": 21, "Pd 4d": 12, "the rest": 10}, "states_at_the_fermi_level_per_eV_per_atom_of_its_element": {"Y 4d": 0.33, "Mn 3d": 0.47, "Pd 4d": 0.19, "Si 3p": 0.21}}, "structure": {"cell": {"a": 4.039, "c": 10.401}, "sites": [["Y", "2a", 0, 0, 0], ["Mn", "2c", 0, 0.5, 0.25], ["Pd", "2d", 0, 0.5, 0.75], ["Si", "4e", 0, 0, 0.3873]], "relaxed_in": "r²SCAN", "starting_structure": "a calculated one from the Open Quantum Materials Database"}, "ground_state": {"method": "r²SCAN", "program": "our DFT code", "energy_above_hull_meV_per_atom": 0, "magnetic_order": "antiferromagnetic"}, "notes_on_the_results": {"notes": ["Within 1.5 eV of the Fermi level the density of states, per eV and atom and averaged over about 0.1 eV, is highest (0.67) at +1.25 eV. Within 1.5 eV of the Fermi level it is lowest (0.30) at −0.10 eV.", "The remaining notes are on the crystal's structure and ground state.", "In its magnetic order, a distortion strains the crystal by up to 0.5%, which is averaged out in the structure that is given."]}, "run_times": {"this_property": ["Our DFT code, r²SCAN single point with density of states (20 atoms, 147 k-points, 1,014-point k-mesh for the density of states, spin-polarised): 2.4 min on 16 vCPUs (AMD EPYC)."]}}